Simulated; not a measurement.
{"formula": "Ag(BF4)3", "space_group": "R3c", "property": "effective masses", "method": {"name": "r²SCAN without spin–orbit coupling or phonons, as the bare bands' conductivity masses, averaged over each edge's carriers at 300 K", "program": "The DFT code and BoltzTraP2 26.3.1"}, "notes": ["A carrier's mass is the harmonic mean over directions.", "The distance to the next band is the least at one k-point, among the states within 0.1 eV of the edge.", "A density-of-states mass is that of one band with both spins which would hold as many carriers.", "Spin–orbit coupling splits a degenerate valence top, and can make the holes' density-of-states mass lighter.", "The moments are held in their order, which a real crystal may have lost at 300 K. Another order, even of nearly the same energy, can halve or double a heavy mass.", "Values are capped at 50 mₑ. A heavier mass is only rough, and the interpolation's noise can make it far too light.", "Coordinates of k are in the reciprocal axes of the conventional cell.", "The remaining notes are on the crystal's structure and ground state.", "r²SCAN can choose the wrong magnetic order, or give one to a crystal that really has none."], "caution": "Some of these results are doubtful; see the notes after them.", "structure": {"cell": {"a": 7.968, "c": 23.137}, "sites": [["Ag", "6a", 0, 0, 0], ["B", "18b", 0.006, 0.2843, 0.1119], ["F", "18b", 0.0612, 0.2268, 0.4415], ["F", "18b", 0.0677, 0.5181, 0.4451], ["F", "18b", 0.0707, 0.2364, 0.0586], ["F", "18b", 0.0846, 0.2443, 0.1577]], "relaxed_in": "r²SCAN", "starting_structure": "a calculated one from the Alexandria database"}, "values": {"electron_mass_mₑ": 8.6, "electron_masses_by_direction_mₑ": {"in the ab plane": 9.7, "along c": 7.0}, "electron_density_of_states_mass_mₑ": 9.4, "effective_density_of_conduction_states_at_300_K_per_cm3": 7.2e+20, "conduction_bottom_at": "zone-boundary point k = (0, 0.5, 1)", "distance_to_the_next_conduction_band_of_its_spin_eV": 0.0, "distance_to_the_conduction_bottom_of_the_other_spin_eV": "over 5", "hole_mass_mₑ": 35, "hole_masses_by_direction_mₑ": {"in the ab plane": "over 50", "along c": 18}, "hole_density_of_states_mass_mₑ": 19, "effective_density_of_valence_states_at_300_K_per_cm3": 2e+21, "valence_top_at": "Γ", "distance_to_the_next_valence_band_of_its_spin_eV": 0.0, "distance_to_the_valence_top_of_the_other_spin_eV": 0.07}, "ground_state": {"method": "r²SCAN", "program": "dft", "energy_above_hull_meV_per_atom": 55, "magnetic_order": "ferromagnetic"}, "notes_on_the_results": {"notes": ["Electrons, whose edge lies at the zone-boundary point k = (0, 0.5, 1): 9.72 mₑ in the ab plane and 6.99 along c, with a harmonic mean of 8.60. Their density-of-states mass, that of one band with both spins which would hold as many carriers as all their valleys do, is 9.40 mₑ. At the edge's own wavevector, the next band of its spin lies 0.09 eV higher. Among the states within 0.1 eV of the edge, that vertical distance falls to zero. The other spin's edge lies about 7.15 eV higher.", "The valence band comes within 0.02 eV of its top at the zone-boundary point k = (0, 0.5, 1) too.", "Holes, whose edge lies at Γ: 67 mₑ in the ab plane and 17.7 along c, with a harmonic mean of 34.8. Their band comes within 0.02 eV of that edge at the zone-boundary point k = (0, 0.5, 1), where the gap counts as direct. Their density-of-states mass, that of one band with both spins which would hold as many carriers as all their valleys do, is 18.5 mₑ. Two bands of one spin meet at the edge, to within 5 meV. The other spin's edge lies about 0.07 eV lower.", "HSE06 puts the conduction bottom at Γ, so the electrons' masses may differ from these.", "The gap of these bands, 0.61 eV, is well under HSE06's, 1.68, so their edges may be other states than the real ones, or have other shapes.", "The remaining notes are on the crystal's structure and ground state.", "Without a U, the gap in r²SCAN of a compound with moments on an open d shell can be several times too narrow."], "on_the_method": {"known_error": "We have no test on magnets or on bands as narrow as its electrons' and holes', whose masses depend strongly on the functional, and whose real carriers often hop as small polarons."}}, "run_times": {"this_property": ["r²SCAN single point with band energies, 7 runs (32 atoms, 128 k-points, spin-polarised): from 26 s (bands at 29 k-points) to 2.5 min (bands at 160 k-points) on 16 vCPUs (AMD EPYC), summing to 11 min.", "BoltzTraP2, band interpolation and Boltzmann transport (32 atoms, 28 bands, 157 irreducible k-points): 9 s on 4 vCPUs (AMD EPYC).", "Together these used 3.0 vCPU-hours."]}}